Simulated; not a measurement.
{"formula": "SrCu2Sb2", "space_group": "P4/nmm", "property": "surface energy and work function", "of": {"face": "(0 0 1)", "terminations": ["Sr, with Sb at 1.17 Å beneath it as cut", "Cu, with 2 Sb at 1.43 Å beneath it as cut"]}, "method": {"name": "r²SCAN on a slab", "program": "dft", "known_error": "In our r²SCAN tests, work functions were 0.2 eV too low on average and up to 0.7 (37 faces of 16 crystals), and five elements' mean surface energies within 21% of measurement; compounds' are untested."}, "notes": ["The surface stress is rough: in our test on one face of a metal, it went from 0.8 to 1.9 N/m with the mesh and the thickness.", "The cut breaks 19.3 Sr–Cu (3.51 Å), 19.3 Sr–Sb (3.64 Å) and 4.8 Cu–Sb (2.57 Å) bonds per nm², for the two new faces together.", "The slab's two sides differ, so its energy and stress are their means, and any pair of numbers is in the order of the terminations.", "The slab is bare and stoichiometric. A learned potential (PET-OMat) chose its cut and starting positions, from which r²SCAN relaxed it, with its middle held. A reconstruction may have been missed, and no other thickness was tried.", "The values leave out spin–orbit coupling."], "caution": "The crystal's structure or ground state is in some doubt; see the notes after the results.", "structure": {"origin_choice": 2, "cell": {"a": 4.557, "c": 10.802}, "sites": [["Sr", "2c", 0.25, 0.25, 0.2372], ["Cu", "2a", 0.75, 0.25, 0], ["Cu", "2c", 0.25, 0.25, 0.6328], ["Sb", "2b", 0.75, 0.25, 0.5], ["Sb", "2c", 0.25, 0.25, 0.8707]], "relaxed_in": "r²SCAN", "starting_structure": "a calculated one from the Materials Project", "slab": {"atoms": 10, "thickness_A": 10.8, "surface_cell": {"a": 4.56, "b": 4.56, "gamma": 90.0}}}, "values": {"mean_surface_energy_J_per_m2": 0.75, "work_function_eV": [2.36, 3.87], "mean_tensile_surface_stress_averaged_over_directions_N_per_m": -0.6, "outer_atoms_move_out_from_slab_middle_A": [{"Sr": -0.34}, {"Cu": -0.31}]}, "ground_state": {"method": "r²SCAN", "program": "dft", "energy_above_hull_meV_per_atom": 0, "magnetic_order": "none"}, "notes_on_the_results": {"notes": ["The remaining notes are on the crystal's structure and ground state.", "Learned potentials relaxed some other structures of this formula and put them higher, and DFT didn't calculate them, so one may still be lower."]}, "run_times": {"this_property": ["The learned potential PET-OMat, first guess at the structure, which DFT may not use (10 atoms): 8 s on 4 vCPUs (AMD EPYC).", "The learned potential PET-OMat, screening and relaxations of candidate slabs, 3 runs (at most 112 atoms): from 37 s (1 face) to 9.7 min (13 faces) on 16 vCPUs (AMD EPYC), summing to 11 min.", "r²SCAN relaxation in a fixed cell, 3 runs (cell with vacuum): from 13 s (10 atoms, 64 k-points, 4 steps) to 61 s (40 atoms, 18 k-points, 5 steps) on 16 vCPUs (AMD EPYC), summing to 2.0 min.", "r²SCAN single point, 5 runs: from 13 s (10 atoms, 864 k-points) to 67 s (40 atoms, 45 k-points, cell with vacuum) on 16 vCPUs (AMD EPYC), summing to 2.9 min.", "r²SCAN single point (10 atoms, 144 k-points, cell with vacuum): 23 s on 4 vCPUs (AMD EPYC).", "Together these used 4.3 vCPU-hours.", "These runs were for 3 cuts of its faces together."]}}